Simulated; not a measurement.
{"formula": "SnS2", "space_group": "R-3m", "property": "dielectric response", "method": {"name": "r²SCAN perturbation theory for the field, and r²SCAN+rVV10 finite displacements for the vibrations, at 0 K", "program": "dft", "known_error": "In our tests against measurements, in r²SCAN, electronic permittivities of main-group and closed-shell compounds were typically 4% too high (65 crystals), and static ones under 20 were 4% off (85, mostly measured at room temperature)."}, "notes": ["The indices and the reflectance, at normal incidence, hold well below the gap and above the vibrations, and the polarisability is by Clausius and Mossotti's relation. A single permittivity is a mean over directions, and the single index and the reflectance follow from the mean electronic permittivity. The principal indices are listed lowest first, and the birefringence is their spread.", "Tensors have x along a and y in the plane of a and b, and a Born tensor is that of the atom at its site's listed position, with a row for each direction of the field. An element's sites are numbered in the structure's order.", "The listed frequencies are harmonic, at Γ and transverse, with each degenerate set given once. Stability away from Γ wasn't calculated.", "The values leave out spin–orbit coupling.", "The remaining notes are on the crystal's structure and ground state.", "A crystal with this formula and space group has been made, but this one began from another, predicted structure, and needn't have the same arrangement of atoms.", "The gap in r²SCAN+rVV10 is typically 20 to 30% too narrow, by our tests."], "structure": {"cell": {"a": 3.661, "c": 35.928}, "sites": [["Sn", "6c", 0, 0, 0.0829], ["S", "6c", 0, 0, 0.2097], ["S", "6c", 0, 0, 0.3755]], "relaxed_in": "r²SCAN+rVV10", "starting_structure": "a calculated one from the Open Quantum Materials Database"}, "values": {"static_permittivity": 12.9, "electronic_permittivity": 6.58, "ionic_permittivity": 6.33, "refractive_index": 2.57, "principal_refractive_indices": [2.224, 2.72, 2.72], "birefringence": 0.495, "reflectance_below_the_gap": 0.193, "electronic_polarisability_Å3_per_formula_unit": 10.8, "static_permittivity_tensor": [[16.7, 0, 0], [0, 16.7, 0], [0, 0, 5.38]], "electronic_permittivity_tensor": [[7.4, 0, 0], [0, 7.4, 0], [0, 0, 4.95]], "born_charges_e": [{"site": "Sn", "mean": 3.83, "tensor": [[4.88, 0, 0], [0, 4.88, 0], [0, 0, 1.73]]}, {"site": "S1", "mean": -1.91, "tensor": [[-2.42, 0, 0], [0, -2.42, 0], [0, 0, -0.88]]}, {"site": "S2", "mean": -1.92, "tensor": [[-2.46, 0, 0], [0, -2.46, 0], [0, 0, -0.85]]}], "infrared_active_frequencies_cm-1": [200, 209, 312, 345], "permittivity_that_each_adds": [0.02, 6.17, 0.0, 0.14], "other_optical_frequencies_cm-1": [26, 46, 204, 216, 318, 362], "highest_polar_longitudinal_frequency_cm-1": 359}, "measured": ["Measured on SnS2 (P-3m1): electronic permittivity 7.6 (in the basal plane, infrared reflectivity).", "Measured on SnS2 (P-3m1): electronic permittivity 5.7 (along c, infrared reflectivity).", "Measured on SnS2 (P-3m1): highest zone-centre phonon 339 cm⁻¹ (single crystal, room-temperature far-infrared reflectivity).", "Measured on SnS2 (P-3m1): refractive index 2.16 (along c).", "Measured on SnS2 (P-3m1): refractive index 2.85 (in the basal plane).", "Measured on SnS2 (P-3m1): refractive index 2.85 (at 589 nm, middle principal value).", "Measured on SnS2 (CdI2 type, P-3m1): size of the birefringence 0.69 (single crystal, at 690 nm).", "Measured on SnS2 (P-3m1): static permittivity 6.2 (along c)."], "ground_state": {"method": "r²SCAN+rVV10", "program": "dft", "energy_above_hull_meV_per_atom": 0, "magnetic_order": "none"}, "notes_on_the_results": {"notes": ["Of the 6.33 that the ions add to the mean permittivity, 6.17 comes from the vibration at 209 cm⁻¹ (kinetic energy 65% S and 35% Sn). The polar vibrations' mean frequency, weighted by what each adds and taken over inverse squares, is 210 cm⁻¹.", "The lowest optical vibration's kinetic energy is 67% Sn and 33% S, and the highest one's 66% S and 34% Sn.", "The structure's symmetry forbids piezoelectricity."]}, "run_times": {"this_property": ["r²SCAN+rVV10 finite-difference Γ-point phonons with their ground state (6 atoms, 121 k-points): 14 s on 16 vCPUs (Intel Xeon).", "r²SCAN DFPT permittivity and Born charges with their ground state (6 atoms, 121 k-points, further k-points of its own for the field's response): 33 s on 4 vCPUs (AMD EPYC).", "Together these used 5.9 vCPU-minutes."]}}